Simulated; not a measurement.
{"formula": "Rh2InSn", "space_group": "I4/mmm", "property": "Mössbauer parameters", "of": {"nucleus": "119Sn"}, "method": {"name": "r²SCAN", "program": "dft", "known_error": "In our tests its isomer shifts missed 27 measured ones by 0.12 mm/s on average, and its splittings were typically a quarter off, and too large for tin(II)."}, "notes": ["The parameters are for atoms at rest. Velocities are for the γ ray of 23.87 keV. The splitting has the sign of eQVzz, for the excited level's tabulated quadrupole moment Q of −132 mb (Stone, IAEA, INDC(NDS)-0833, 2021).", "The isomer shift is against CaSnO₃ or SnO₂, from the density at the nucleus by a straight line that is fitted to the measured shifts of 27 sites. How well it ranks similar crystals hasn't been tested.", "Spin–orbit coupling is left out, which can move the gradients at and beside In and Sn. In our tests it moved some heavy elements' by next to nothing, and Bi's in Bi₂Se₃ by over half."], "structure": {"cell": {"a": 4.369, "c": 6.985}, "sites": [["Rh", "4d", 0, 0.5, 0.25], ["In", "2a", 0, 0, 0], ["Sn", "2b", 0, 0, 0.5]], "relaxed_in": "r²SCAN", "starting_structure": "a calculated one from the Open Quantum Materials Database"}, "values": {"sites": {"Sn": {"isomer_shift_mm_per_s": 1.45, "quadrupole_splitting_mm_per_s": 0.43, "Vzz_1e21_V_per_m2": -5.17, "asymmetry": 0, "Vzz_axis": "along c"}}}, "ground_state": {"method": "r²SCAN", "program": "dft", "energy_above_hull_meV_per_atom": 81, "magnetic_order": "none"}, "notes_on_the_results": {"notes": ["By Löwdin's projections, Sn's valence shell holds 1.20 s and 2.57 p electrons, of which the p orbital along the axis of Vzz holds 0.90 electrons, and the two across it 0.83 each on average. These counts move charge from anions to cations, so they compare only between sites with like neighbours, and to about 0.03 electron. In our tests an imbalance of under 0.2 electron followed the gradient poorly. In a few test crystals an s electron was worth about +3.6 mm/s of shift, and a p electron −0.4."]}, "run_times": {"this_property": ["r²SCAN single point with electric field gradients (4 atoms, 15,552 k-points): 15 s on 16 vCPUs (AMD EPYC).", "r²SCAN single point with electric field gradients (4 atoms, 19×19×19 k-mesh): 26 s on 4 vCPUs (AMD EPYC).", "r²SCAN single point (4 atoms, 15×15×15 k-mesh): 18 s on 4 vCPUs (AMD EPYC).", "Together these used 6.9 vCPU-minutes."]}}